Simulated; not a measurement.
{"formula": "Y2Si2O7", "space_group": "P2_1/c", "property": "surface energy and band edges", "of": {"face": "(1 0 0)", "termination": "YO, with O at 0.41 Å beneath it as cut"}, "method": {"name": "r²SCAN on a slab", "program": "dft"}, "notes": ["The cut breaks 19.8 Y–O (2.25 to 2.33 Å) bonds per nm², for the two new faces together.", "The slab is bare and stoichiometric. A learned potential (PET-OMat) chose its cut and starting positions, from which r²SCAN relaxed it.", "The remaining notes are on the crystal's structure and ground state.", "The gap in r²SCAN is typically 20 to 30% too narrow, by our tests."], "caution": "Some of these results are doubtful; see the notes after them.", "structure": {"cell": {"a": 4.701, "b": 10.852, "c": 5.595, "beta": 96.09}, "sites": [["Y", "4e", 0.388, 0.1507, 0.5927], ["Si", "4e", 0.1405, 0.6118, 0.3566], ["O", "2a", 0, 0, 0], ["O", "4e", 0.1178, 0.2019, 0.2512], ["O", "4e", 0.2946, 0.5513, 0.135], ["O", "4e", 0.3771, 0.6823, 0.5399]], "relaxed_in": "r²SCAN", "starting_structure": "a calculated one from the Materials Project", "slab": {"atoms": 66, "thickness_A": 14.0, "surface_cell": {"a": 5.59, "b": 10.85, "gamma": 90.0}}}, "values": {"surface_energy_J_per_m2": null, "ionisation_energy_eV": null, "electron_affinity_eV": null}, "ground_state": {"method": "r²SCAN", "program": "dft", "energy_above_hull_meV_per_atom": 0, "magnetic_order": "none"}, "notes_on_the_results": {"notes": ["More than 3.5 Å below the face, neighbouring atoms move 0.5 Å against each other as the slab relaxes, so it may no longer be a piece of this crystal. So its figures are unreliable, and none is given as a value."], "on_the_method": {"known_error": "None applies, since it gives no value."}}, "run_times": {"this_property": ["The learned potential PET-OMat, first guess at the structure, which DFT may not use (22 atoms): 13 s on 4 vCPUs (AMD EPYC).", "The learned potential PET-OMat, screening and relaxations of candidate slabs, 4 runs: from 1.8 min (at most 128 atoms, 1 face) to 12 min (at most 128 atoms, 14 faces) on 16 vCPUs (AMD EPYC), summing to 23 min.", "r²SCAN relaxation in a fixed cell, 5 runs (cell with vacuum): from 9 s (22 atoms, 12 k-points, 6 steps) to 50 s (110 atoms, 8 k-points, 6 steps) on 16 vCPUs (AMD EPYC), summing to 2.5 min.", "r²SCAN single point, 5 runs (22 atoms): from 12 s (60 k-points) to 26 s (20 k-points, cell with vacuum) on 4 vCPUs (AMD EPYC), summing to 77 s.", "r²SCAN single point, 5 runs (cell with vacuum): from 10 s (66 atoms, 3 k-points) to 37 s (110 atoms, 10 k-points) on 16 vCPUs (AMD EPYC), summing to 1.9 min.", "r²SCAN single point with band energies, 2 runs (cell with vacuum): 66 s (44 atoms, 20 k-points, bands at 38 k-points) and 66 s (110 atoms, 10 k-points, bands at 22 k-points) on 16 vCPUs (AMD EPYC).", "r²SCAN single point with band energies, 2 runs (22 atoms, bands at 1 k-point): 7 s (20 k-points) and 11 s (24 k-points) on 4 vCPUs (AMD EPYC).", "HSE06 single point with band energies (22 atoms, 20 k-points, bands at 3 k-points): 20 s on 16 vCPUs (AMD EPYC).", "HSE06 single point, 2 runs (cell with vacuum): 66 s (22 atoms, 9 k-points) and 7.3 min (66 atoms, 3 k-points) on 16 vCPUs (AMD EPYC).", "Together these used 10 vCPU-hours.", "These runs were for 3 cuts of its faces together."]}}